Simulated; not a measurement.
{"formula": "HfO2", "space_group": "P4_2/nmc", "property": "Raman spectrum", "method": {"name": "harmonic modes at Γ, from force constants, Born charges and Raman tensors by perturbation theory in r²SCAN, with Placzek's formula for a powder's areas at 532 nm and 300 K, off resonance", "program": "The DFT code, with our own scripts for the modes, their symmetries and their areas", "known_error": "In our tests on 40 insulators, half of 110 measured Raman lines were met within 1.4%, and nine in ten within 7%; the line of largest area was the one that is measured strongest in 8 of 10 crystals (whose spectra we took from memory), and no efficiency was set against a measured one."}, "notes": ["Strongest means of largest area. Widths aren't calculated, and a narrow line may stand taller.", "The values leave out spin–orbit coupling.", "The remaining notes are on the crystal's structure and ground state.", "The gap in r²SCAN is typically 20 to 30% too narrow, by our tests."], "caution": "Some of these results are doubtful; see the notes after them.", "structure": {"origin_choice": 2, "cell": {"a": 3.577, "c": 5.202}, "sites": [["Hf", "2a", 0.75, 0.25, 0.75], ["O", "4d", 0.25, 0.25, 0.0539]], "relaxed_in": "r²SCAN", "starting_structure": "a calculated one from the Materials Project"}, "values": {"lines_allowed_by_symmetry": 6, "strongest_line_cm-1": 314, "strongest_line_percent_of_area": 55, "strongest_line_efficiency_1e-9_per_cm_per_sr": 220, "total_efficiency_1e-9_per_cm_per_sr": 400, "lines": [{"frequency_cm-1": 102, "symmetry": "Eg", "area_percent_of_strongest": 5, "kinetic_energy_and_motion": "Hf 98%"}, {"frequency_cm-1": 222, "symmetry": "B1g", "area_percent_of_strongest": 17, "kinetic_energy_and_motion": "Hf 96%"}, {"frequency_cm-1": 314, "symmetry": "A1g", "area_percent_of_strongest": 100, "kinetic_energy_and_motion": "O 100%"}, {"frequency_cm-1": 447, "symmetry": "Eg", "area_percent_of_strongest": 16, "kinetic_energy_and_motion": "O 99%"}, {"frequency_cm-1": 604, "symmetry": "B1g", "area_percent_of_strongest": 8, "kinetic_energy_and_motion": "O 96%"}, {"frequency_cm-1": 676, "symmetry": "Eg", "area_percent_of_strongest": 34, "kinetic_energy_and_motion": "O 99%; stretches Hf–O"}], "optical_modes_by_where_symmetry_allows_them": {"Raman": "A1g + 2B1g + 3Eg", "infrared": "A2u + 2Eu", "neither Raman nor infrared": "B2u"}, "mean_electronic_permittivity": 4.73}, "measured": ["Measured on HfO2 (phase not stated): electronic permittivity 4 (refractive index squared).", "Measured on HfO2 (phase not stated): electronic permittivity 4 (from refractive index squared)."], "ground_state": {"method": "r²SCAN", "program": "dft", "energy_above_hull_meV_per_atom": 48, "magnetic_order": "none"}, "notes_on_the_results": {"notes": ["The polar mode at 59 cm⁻¹ is so soft that a small error in the forces would move it far.", "A separate calculation of its harmonic spectrum, by frozen waves, found no imaginary mode at its own wavevectors.", "The remaining notes are on the crystal's structure and ground state.", "The crystal lies 48 meV per atom above another structure of this formula, a measured one (COD 1528988) in space group P2_1/c."]}, "run_times": {"this_property": ["r²SCAN DFPT Γ-point phonons, permittivity and Born charges with their ground state (6 atoms, 150 k-points, 600-point k-mesh for the field's response in a reduced basis): 3.4 min on 4 vCPUs (Intel Xeon).", "r²SCAN DFPT Raman tensors and χ⁽²⁾ with their ground state (6 atoms, 75 k-points, 384-point k-mesh for the field's response in a reduced basis): 3.0 min on 16 vCPUs (AMD EPYC).", "Together these used 61 vCPU-minutes."]}}